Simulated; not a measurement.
{"formula": "CsYVBr6", "space_group": "P312", "property": "magnetic ordering temperature, exchange couplings and magnons", "method": {"name": "r²SCAN+U+rVV10 (U = 1 eV on V) fit to collinear orders' energies, with a classical Monte Carlo", "program": "The DFT code and UppASD 6.0.2", "known_error": "On oxides and fluorides with a U it was mostly too low, and came within a quarter of the measured ordering temperature for 7 of 9 in our first test but only 1 of 11 in a second, where it gave 0.1 to 2 times the measured one, and it was far too high for a ferromagnetic iodide."}, "notes": ["These values belong to the calculated collinear order, which may well not be the real one, and another order would have others.", "The couplings are from the energies of collinear orders, with the relaxed crystal held. 10 runs were made, in cells of up to 36 atoms. The k-meshes have 9 to 32 points.", "The model leaves out anisotropy, which can hold a collinear order against a small gain.", "The Curie–Weiss temperature is much rougher than an ordering temperature, and can have the wrong sign where couplings compete.", "A coupling's neighbours are the number of such pairs that an atom of its first site has, on average.", "With the same couplings, quantum spins S would have mean-field and Curie–Weiss temperatures (S + 1)/S times as large as these classical ones.", "With a U the couplings and magnons may still be too strong. Classical spins order too low, which can hide that in the temperature.", "The remaining notes are on the crystal's structure and ground state.", "In our tests on five chlorides and bromides, the gap in r²SCAN with a U was up to 1.5 eV too narrow.", "r²SCAN+U+rVV10 can choose the wrong magnetic order, or give one to a crystal that really has none."], "caution": "The crystal's structure or ground state is in some doubt; see the notes after the results.", "structure": {"cell": {"a": 6.955, "c": 8.186}, "sites": [["Cs", "1a", 0, 0, 0], ["Y", "1d", "1/3", "2/3", 0.5], ["V", "1f", "2/3", "1/3", 0.5], ["Br", "6l", 0.3685, 0.0146, 0.3083]], "relaxed_in": "r²SCAN+U+rVV10 (U = 1 eV on V)", "starting_structure": "a calculated one from the Alexandria database"}, "values": {"curie_temperature_K": null, "mean_field_temperature_K": null, "curie_weiss_temperature_K": 1.4, "model_keeps_the_order": false, "magnon_bandwidth_meV": null, "mean_spins_with_what_they_induce_μB": {"V": 3.0}, "chief_couplings": [{"pair": "V–V", "distance_Å": 6.96, "neighbours": 6, "J_meV": 0.06}, {"pair": "V–V", "distance_Å": 8.19, "neighbours": 2, "J_meV": 0.0}]}, "ground_state": {"method": "r²SCAN+U+rVV10", "program": "dft", "energy_above_hull_meV_per_atom": 51, "magnetic_order": "ferromagnetic", "kind_of_order_is_decided_in_this_method": false}, "notes_on_the_results": {"notes": ["They are fitted to E = −Σ J e·e over pairs of unit vectors, so a positive J favours parallel spins. There are 2 couplings, out to 8.2 Å, which take in those of longer bonds. The fit misses the energies by 0.00 meV per spin, where those energies span 0.26 meV per spin.", "All of one atom's couplings add up to: V +0.37 meV.", "Cooled in UppASD, the model ends in another collinear order, 0.01 meV per spin below this order. That gain is 5.0% of the cooled state's energy. In that state the V–V pairs at 8.19 Å that are parallel in this order have a mean cosine of −1.00.", "In a classical Monte Carlo (UppASD) the cooled state orders at 0.93 K, against 1.5 K in mean field. Since that state isn't the collinear order that was calculated, neither of its temperatures is given as a value.", "The remaining notes are on the crystal's structure and ground state.", "The magnetic order is undecided, since the lowest states are too close to rank with confidence."]}, "run_times": {"this_property": ["r²SCAN+U+rVV10 single point, 10 runs (spin-polarised): from 6 s (18 atoms, 18 k-points) to 40 s (36 atoms, 9 k-points) on 16 vCPUs, summing to 3.6 min.", "UppASD, classical Heisenberg Monte Carlo temperature scan with the model's ground state (1 spin and 4 couplings per cell, supercells of some thousands of spins): 17 s on 16 vCPUs (Intel Xeon).", "Together these used 62 vCPU-minutes."]}}